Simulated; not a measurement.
{"formula": "CuInTe2", "space_group": "I-42d", "property": "self-trapping of a carrier as a small polaron", "of": {"carrier": "electron"}, "method": {"name": "r²SCAN+rVV10 supercell at one k-point, searched from several distortions in PBEsol, with the carrier's self-interaction avoided by taking its energy from an orbital of the distorted, neutral cell and its forces from a run with a twentieth of it", "program": "VASP 6.6.1, with our DFT code for the permittivities", "known_error": "In 34 cases in oxides and halides, of which only three were free holes, it agreed with measurement on whether a carrier traps itself."}, "notes": ["A starting distortion around a single atom was calculated for In and Cu, and for no other element.", "The values leave out spin–orbit coupling.", "The remaining notes are on the crystal's structure and ground state.", "The ground state's two gaps alone don't show whether spin–orbit coupling has inverted the bands.", "r²SCAN+rVV10 puts Cu's and Ag's filled d levels too high, so such a compound's gap is typically 0.6 to 1.1 eV too narrow, and can close.", "With spin–orbit coupling a gap in r²SCAN+rVV10 is usually too narrow, unless the bands are inverted, so it needn't be nearer the real one than the gap without."], "structure": {"cell": {"a": 6.197, "c": 12.416}, "sites": [["Cu", "4a", 0, 0, 0], ["In", "4b", 0, 0, 0.5], ["Te", "8d", 0.2157, 0.25, 0.125]], "relaxed_in": "r²SCAN+rVV10", "starting_structure": "a measured one from the Crystallography Open Database"}, "values": {"trapping_energy_eV": 0.0}, "ground_state": {"method": "r²SCAN+rVV10", "program": "our DFT code", "energy_above_hull_meV_per_atom": 0, "magnetic_order": "none"}, "notes_on_the_results": {"notes": ["The supercell has 48 atoms, and its images lie 11.6 Å apart. In that cell, at one mean-value k-point, away from Γ, VASP relaxed two starting distortions with PBEsol, in which none bound the electron, and then the likeliest of them with r²SCAN+rVV10. In r²SCAN+rVV10, at that k-point, the undistorted cell's lowest empty orbital is 46% on Te, 39% on In and 14% on Cu, counting only what lies within spheres about the atoms, which would miss much of it if it is s-like.", "No self-trapped electron was found. From the likeliest starting structure it spread too far to count as localised in both functionals, even when the forces that it exerts on the atoms were artificially increased. So the trapping energy is given as 0. A large polaron, wider than the cell, isn't ruled out."]}, "run_times": {"this_property": ["Our DFT code, r²SCAN single point, 2 runs (8 atoms): 7 s (36 k-points) and 10 s (144 k-points) on 4 vCPUs (AMD EPYC).", "Our DFT code, r²SCAN single point with band energies, 2 runs (8 atoms, 5×5×5 k-mesh): 11 s (bands at 3 k-points) and 18 s (bands at 61 k-points) on 4 vCPUs (AMD EPYC).", "Our DFT code, r²SCAN DFPT permittivity and Born charges with their ground state (8 atoms, 32 k-points): 6.4 min on 4 vCPUs (AMD EPYC).", "Our DFT code, r²SCAN DFPT Γ-point phonons with their ground state (8 atoms, 32 k-points): 18 min on 4 vCPUs (AMD EPYC).", "pydefect, finite-size charge corrections: 2 s on 4 vCPUs (AMD EPYC)."]}}